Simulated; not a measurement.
{"formula": "CoSbSe", "space_group": "P2/m", "property": "band gap", "method": {"name": "HSE06, without phonons or spin–orbit coupling", "program": "dft", "known_error": "In our tests HSE06 left no gap in two magnets that are measured to have one of about 1 eV or more."}, "notes": ["The calculation keeps the crystal's symmetry, so it could miss a gap that needs orbitals or charges to order, or atoms to pair."], "caution": "The crystal's structure or ground state is in some doubt; see the notes after the results.", "structure": {"cell": {"a": 5.299, "b": 3.542, "c": 6.061, "beta": 95.43}, "sites": [["Co", "1a", 0, 0, 0], ["Co", "1h", 0.5, 0.5, 0.5], ["Sb", "2m", 0.218, 0, 0.6469], ["Se", "2n", 0.2656, 0.5, 0.1448]], "relaxed_in": "r²SCAN", "starting_structure": "a calculated one from the Materials Project"}, "values": {"band_gap_eV": 0.0, "sizes_of_the_largest_moments_within_atomic_spheres_μB": {"Co": 0.46}}, "ground_state": {"method": "r²SCAN", "program": "dft", "energy_above_hull_meV_per_atom": 122, "band_gap_eV": 0.0, "band_gap_with_spin_orbit_eV": 0.0, "magnetic_order": "ferromagnetic"}, "notes_on_the_results": {"notes": ["Neither spin has a gap at the Fermi level in HSE06.", "The remaining notes are on the crystal's structure and ground state.", "The crystal lies 122 meV per atom above another structure of this formula, one built by analogy with a form of CoSbS, in space group Pmn2_1.", "DFT often gives a metal weak moments that the real one lacks, so this one's may not be real."]}, "run_times": {"this_property": ["HSE06 single point with band energies (6 atoms, 144 k-points, bands at 4 k-points, spin-polarised): 50 s on 16 vCPUs (AMD EPYC).", "PBEsol+U single point (6 atoms, 24 k-points, spin-polarised): 8 s on 4 vCPUs (Intel Xeon 6975P-C).", "HSE06 single point (6 atoms, 144 k-points, spin-polarised): 27 s on 16 vCPUs (AMD EPYC).", "Together these used 21 vCPU-minutes."]}}